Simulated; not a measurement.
{"series": "XPS shifts: perfect cells of amorphous In–Ga–Zn oxides with In:Zn = 3:1", "what_changes": "Ga's share of the cations, and the rate of cooling where the members' names differ in it", "about": "These values are gathered from the members' own records, and the series may have further members that aren't given here. A pair of members is compared in the methods that have both. The methods disagree on it if two put it in opposite orders, each by more than any stated margin, and it's otherwise too close to tell if one is within that margin. Signs are counted likewise. A percentage is null where the mean size is within the margin. Agreement between methods doesn't show that they're right.", "quantities": [{"quantity": "the standard deviation over a film of the Ga 2p shift of an atom drawn at random, with the hole, in eV", "methods_and_checks": ["Plane-wave PAW DFT in VASP 6.6.1, with the potentials In_d, Ga_d_GW, Zn, O and H, at 450 eV, in a periodic amorphous cell of about 72 metal atoms, made self-consistent at the one k-point (¼, ¼, ¼). Each run begins with a rough one in PBEsol, which in a charged cell gives a BRMIX warning, as it starts from neutral atoms. Every run is a single point at a structure that r²SCAN relaxed in our DFT code, in a cell that a learned potential had quenched. r²SCAN and LAK are meta-GGAs, and HSE06 is a screened hybrid. A shift is a core electron's binding energy, as XPS sees it, less its element's mean in the perfect cell. An initial-state shift has no hole, and is that of the depth of r²SCAN's 1s level, for the metals too. A shift with the hole comes from the cost in total energy of taking an electron from one atom's O 1s, In 3d, Ga 2p or Zn 2p shell and out of the cell, while the valence electrons relax, without spin, and the atoms and the other core electrons are held. That cost less the 1s level's depth is set against its mean over eight O, or two atoms of that metal, drawn at random from the perfect cell, and the difference is added to the initial-state shift. So a cell's drawn atoms of one element have the same mean shift in every method, and the methods' agreement on the metals is partly by construction. The crystals were relaxed in r²SCAN in VASP, and then run likewise. In, Ga and Zn count as bonded to O within 2.65, 2.35 and 2.5 Å, and to H within 2.45, 2.2 and 2.25, and H to O within 1.3. An initial-state shift can have the wrong sign beside a defect: in our first 450 or so defects, r²SCAN's hole added 0.4 to 1.0 eV at a hydroxyl, and took 0.3 to 1.0 eV from a metal with trapped electrons, 0.2 ± 0.1 from a hydride's metal and 0.1 ± 0.2 from an O beside a vacancy. Beside a charged defect that was alone, with no free carriers, the shifts would be roughly 0.2 eV higher for each positive charge and lower for each negative one, which can be 100% of them, and that isn't added. The few drawn atoms leave the zero of the shifts with a hole unsure by about 0.04 eV, or 8% of a shift of 0.5 eV. In five defects' cells, a cutoff of 600 eV or four k-points moved r²SCAN's shifts by at most 0.01 eV, or 2% of their mean size. Between gases, such shifts were within about 5% of those of PySCF with all electrons, though each metal had only two or three gases. No larger cell was tried, and no second code has repeated a film. Against hydroxyls' measured O 1s shifts in eight crystalline hydroxides and oxyhydroxides, r²SCAN's were 14% (0.16 eV) off on average, mostly too small, which passes our bar of 25%. LAK's and HSE06's were 12% off. In amorphous InGaZnO₄, ZnGa₂O₄ and ZnAl₂O₄, seven separations of O 1s from a metal's line, less the same in that metal's own oxide, were 92% (0.23 eV) off in r²SCAN, which misses that bar, though the sources themselves scatter by 0.1 to 0.3 eV. The shifts of metal–metal bonds in GaSe and InSe had the right sign and were 33% too small, but are too few for a test. No shift at a vacancy or a hydride was checked. The methods share their atoms, so they can agree on a difference that is only the sample's scatter."], "members": [{"member": "In:Ga:Zn = 3:1:1, cooled at 10 K/ps", "note": "Over 16 values, with a standard error of about 0.04.", "r²SCAN": 0.23, "LAK": 0.25, "HSE06": 0.24}, {"member": "In:Ga:Zn = 3:2:1, cooled at 10 K/ps", "note": "Over 16 values, with a standard error of about 0.04.", "r²SCAN": 0.24, "LAK": 0.24, "HSE06": 0.24}], "agreement": {"margin": 0.06, "all methods": {"on_each_member's_sign": {"agree": 2, "disagree": 0}, "on_each_pair's_order": {"agree": 0, "disagree": 0, "too_close_to_tell": 1}}, "LAK against r²SCAN": {"on_each_member's_sign": {"agree": 2, "disagree": 0}, "on_each_pair's_order": {"agree": 0, "disagree": 0, "too_close_to_tell": 1}, "mean_difference": 0.01, "mean_absolute_difference_as_percent_of_the_mean_size": 4.3, "mean_absolute_difference_in_changes_between_members_as_percent_of_their_mean_size": null}, "HSE06 against r²SCAN": {"on_each_member's_sign": {"agree": 2, "disagree": 0}, "on_each_pair's_order": {"agree": 0, "disagree": 0, "too_close_to_tell": 1}, "mean_difference": 0.005, "mean_absolute_difference_as_percent_of_the_mean_size": 2.1, "mean_absolute_difference_in_changes_between_members_as_percent_of_their_mean_size": null}}}, {"quantity": "the standard deviation over a film of the In 3d shift of an atom drawn at random, with the hole, in eV", "methods_and_checks": ["Plane-wave PAW DFT in VASP 6.6.1, with the potentials In_d, Ga_d_GW, Zn, O and H, at 450 eV, in a periodic amorphous cell of about 72 metal atoms, made self-consistent at the one k-point (¼, ¼, ¼). Each run begins with a rough one in PBEsol, which in a charged cell gives a BRMIX warning, as it starts from neutral atoms. Every run is a single point at a structure that r²SCAN relaxed in our DFT code, in a cell that a learned potential had quenched. r²SCAN and LAK are meta-GGAs, and HSE06 is a screened hybrid. A shift is a core electron's binding energy, as XPS sees it, less its element's mean in the perfect cell. An initial-state shift has no hole, and is that of the depth of r²SCAN's 1s level, for the metals too. A shift with the hole comes from the cost in total energy of taking an electron from one atom's O 1s, In 3d, Ga 2p or Zn 2p shell and out of the cell, while the valence electrons relax, without spin, and the atoms and the other core electrons are held. That cost less the 1s level's depth is set against its mean over eight O, or two atoms of that metal, drawn at random from the perfect cell, and the difference is added to the initial-state shift. So a cell's drawn atoms of one element have the same mean shift in every method, and the methods' agreement on the metals is partly by construction. The crystals were relaxed in r²SCAN in VASP, and then run likewise. In, Ga and Zn count as bonded to O within 2.65, 2.35 and 2.5 Å, and to H within 2.45, 2.2 and 2.25, and H to O within 1.3. An initial-state shift can have the wrong sign beside a defect: in our first 450 or so defects, r²SCAN's hole added 0.4 to 1.0 eV at a hydroxyl, and took 0.3 to 1.0 eV from a metal with trapped electrons, 0.2 ± 0.1 from a hydride's metal and 0.1 ± 0.2 from an O beside a vacancy. Beside a charged defect that was alone, with no free carriers, the shifts would be roughly 0.2 eV higher for each positive charge and lower for each negative one, which can be 100% of them, and that isn't added. The few drawn atoms leave the zero of the shifts with a hole unsure by about 0.04 eV, or 8% of a shift of 0.5 eV. In five defects' cells, a cutoff of 600 eV or four k-points moved r²SCAN's shifts by at most 0.01 eV, or 2% of their mean size. Between gases, such shifts were within about 5% of those of PySCF with all electrons, though each metal had only two or three gases. No larger cell was tried, and no second code has repeated a film. Against hydroxyls' measured O 1s shifts in eight crystalline hydroxides and oxyhydroxides, r²SCAN's were 14% (0.16 eV) off on average, mostly too small, which passes our bar of 25%. LAK's and HSE06's were 12% off. In amorphous InGaZnO₄, ZnGa₂O₄ and ZnAl₂O₄, seven separations of O 1s from a metal's line, less the same in that metal's own oxide, were 92% (0.23 eV) off in r²SCAN, which misses that bar, though the sources themselves scatter by 0.1 to 0.3 eV. The shifts of metal–metal bonds in GaSe and InSe had the right sign and were 33% too small, but are too few for a test. No shift at a vacancy or a hydride was checked. The methods share their atoms, so they can agree on a difference that is only the sample's scatter."], "members": [{"member": "In:Ga:Zn = 3:1:1, cooled at 10 K/ps", "note": "Over 16 values, with a standard error of about 0.05.", "r²SCAN": 0.25, "LAK": 0.26, "HSE06": 0.26}, {"member": "In:Ga:Zn = 3:2:1, cooled at 10 K/ps", "note": "Over 16 values, with a standard error of about 0.04.", "r²SCAN": 0.24, "LAK": 0.25, "HSE06": 0.25}], "agreement": {"margin": 0.06, "all methods": {"on_each_member's_sign": {"agree": 2, "disagree": 0}, "on_each_pair's_order": {"agree": 0, "disagree": 0, "too_close_to_tell": 1}}, "LAK against r²SCAN": {"on_each_member's_sign": {"agree": 2, "disagree": 0}, "on_each_pair's_order": {"agree": 0, "disagree": 0, "too_close_to_tell": 1}, "mean_difference": 0.01, "mean_absolute_difference_as_percent_of_the_mean_size": 4.1, "mean_absolute_difference_in_changes_between_members_as_percent_of_their_mean_size": null}, "HSE06 against r²SCAN": {"on_each_member's_sign": {"agree": 2, "disagree": 0}, "on_each_pair's_order": {"agree": 0, "disagree": 0, "too_close_to_tell": 1}, "mean_difference": 0.01, "mean_absolute_difference_as_percent_of_the_mean_size": 4.1, "mean_absolute_difference_in_changes_between_members_as_percent_of_their_mean_size": null}}}, {"quantity": "the standard deviation over a film of the O 1s shift of an atom drawn at random, with the hole, in eV", "methods_and_checks": ["Plane-wave PAW DFT in VASP 6.6.1, with the potentials In_d, Ga_d_GW, Zn, O and H, at 450 eV, in a periodic amorphous cell of about 72 metal atoms, made self-consistent at the one k-point (¼, ¼, ¼). Each run begins with a rough one in PBEsol, which in a charged cell gives a BRMIX warning, as it starts from neutral atoms. Every run is a single point at a structure that r²SCAN relaxed in our DFT code, in a cell that a learned potential had quenched. r²SCAN and LAK are meta-GGAs, and HSE06 is a screened hybrid. A shift is a core electron's binding energy, as XPS sees it, less its element's mean in the perfect cell. An initial-state shift has no hole, and is that of the depth of r²SCAN's 1s level, for the metals too. A shift with the hole comes from the cost in total energy of taking an electron from one atom's O 1s, In 3d, Ga 2p or Zn 2p shell and out of the cell, while the valence electrons relax, without spin, and the atoms and the other core electrons are held. That cost less the 1s level's depth is set against its mean over eight O, or two atoms of that metal, drawn at random from the perfect cell, and the difference is added to the initial-state shift. So a cell's drawn atoms of one element have the same mean shift in every method, and the methods' agreement on the metals is partly by construction. The crystals were relaxed in r²SCAN in VASP, and then run likewise. In, Ga and Zn count as bonded to O within 2.65, 2.35 and 2.5 Å, and to H within 2.45, 2.2 and 2.25, and H to O within 1.3. An initial-state shift can have the wrong sign beside a defect: in our first 450 or so defects, r²SCAN's hole added 0.4 to 1.0 eV at a hydroxyl, and took 0.3 to 1.0 eV from a metal with trapped electrons, 0.2 ± 0.1 from a hydride's metal and 0.1 ± 0.2 from an O beside a vacancy. Beside a charged defect that was alone, with no free carriers, the shifts would be roughly 0.2 eV higher for each positive charge and lower for each negative one, which can be 100% of them, and that isn't added. The few drawn atoms leave the zero of the shifts with a hole unsure by about 0.04 eV, or 8% of a shift of 0.5 eV. In five defects' cells, a cutoff of 600 eV or four k-points moved r²SCAN's shifts by at most 0.01 eV, or 2% of their mean size. Between gases, such shifts were within about 5% of those of PySCF with all electrons, though each metal had only two or three gases. No larger cell was tried, and no second code has repeated a film. Against hydroxyls' measured O 1s shifts in eight crystalline hydroxides and oxyhydroxides, r²SCAN's were 14% (0.16 eV) off on average, mostly too small, which passes our bar of 25%. LAK's and HSE06's were 12% off. In amorphous InGaZnO₄, ZnGa₂O₄ and ZnAl₂O₄, seven separations of O 1s from a metal's line, less the same in that metal's own oxide, were 92% (0.23 eV) off in r²SCAN, which misses that bar, though the sources themselves scatter by 0.1 to 0.3 eV. The shifts of metal–metal bonds in GaSe and InSe had the right sign and were 33% too small, but are too few for a test. No shift at a vacancy or a hydride was checked. The methods share their atoms, so they can agree on a difference that is only the sample's scatter."], "members": [{"member": "In:Ga:Zn = 3:1:1, cooled at 10 K/ps", "note": "Over 64 values, with a standard error of about 0.03.", "r²SCAN": 0.39, "LAK": 0.39, "HSE06": 0.4}, {"member": "In:Ga:Zn = 3:2:1, cooled at 10 K/ps", "note": "Over 64 values, with a standard error of about 0.03.", "r²SCAN": 0.36, "LAK": 0.36, "HSE06": 0.36}], "agreement": {"margin": 0.05, "all methods": {"on_each_member's_sign": {"agree": 2, "disagree": 0}, "on_each_pair's_order": {"agree": 0, "disagree": 0, "too_close_to_tell": 1}}, "LAK against r²SCAN": {"on_each_member's_sign": {"agree": 2, "disagree": 0}, "on_each_pair's_order": {"agree": 0, "disagree": 0, "too_close_to_tell": 1}, "mean_difference": 0.0, "mean_absolute_difference_as_percent_of_the_mean_size": 0.0, "mean_absolute_difference_in_changes_between_members_as_percent_of_their_mean_size": null}, "HSE06 against r²SCAN": {"on_each_member's_sign": {"agree": 2, "disagree": 0}, "on_each_pair's_order": {"agree": 0, "disagree": 0, "too_close_to_tell": 1}, "mean_difference": 0.005, "mean_absolute_difference_as_percent_of_the_mean_size": 1.3, "mean_absolute_difference_in_changes_between_members_as_percent_of_their_mean_size": null}}}, {"quantity": "the standard deviation over a film of the Zn 2p shift of an atom drawn at random, with the hole, in eV", "methods_and_checks": ["Plane-wave PAW DFT in VASP 6.6.1, with the potentials In_d, Ga_d_GW, Zn, O and H, at 450 eV, in a periodic amorphous cell of about 72 metal atoms, made self-consistent at the one k-point (¼, ¼, ¼). Each run begins with a rough one in PBEsol, which in a charged cell gives a BRMIX warning, as it starts from neutral atoms. Every run is a single point at a structure that r²SCAN relaxed in our DFT code, in a cell that a learned potential had quenched. r²SCAN and LAK are meta-GGAs, and HSE06 is a screened hybrid. A shift is a core electron's binding energy, as XPS sees it, less its element's mean in the perfect cell. An initial-state shift has no hole, and is that of the depth of r²SCAN's 1s level, for the metals too. A shift with the hole comes from the cost in total energy of taking an electron from one atom's O 1s, In 3d, Ga 2p or Zn 2p shell and out of the cell, while the valence electrons relax, without spin, and the atoms and the other core electrons are held. That cost less the 1s level's depth is set against its mean over eight O, or two atoms of that metal, drawn at random from the perfect cell, and the difference is added to the initial-state shift. So a cell's drawn atoms of one element have the same mean shift in every method, and the methods' agreement on the metals is partly by construction. The crystals were relaxed in r²SCAN in VASP, and then run likewise. In, Ga and Zn count as bonded to O within 2.65, 2.35 and 2.5 Å, and to H within 2.45, 2.2 and 2.25, and H to O within 1.3. An initial-state shift can have the wrong sign beside a defect: in our first 450 or so defects, r²SCAN's hole added 0.4 to 1.0 eV at a hydroxyl, and took 0.3 to 1.0 eV from a metal with trapped electrons, 0.2 ± 0.1 from a hydride's metal and 0.1 ± 0.2 from an O beside a vacancy. Beside a charged defect that was alone, with no free carriers, the shifts would be roughly 0.2 eV higher for each positive charge and lower for each negative one, which can be 100% of them, and that isn't added. The few drawn atoms leave the zero of the shifts with a hole unsure by about 0.04 eV, or 8% of a shift of 0.5 eV. In five defects' cells, a cutoff of 600 eV or four k-points moved r²SCAN's shifts by at most 0.01 eV, or 2% of their mean size. Between gases, such shifts were within about 5% of those of PySCF with all electrons, though each metal had only two or three gases. No larger cell was tried, and no second code has repeated a film. Against hydroxyls' measured O 1s shifts in eight crystalline hydroxides and oxyhydroxides, r²SCAN's were 14% (0.16 eV) off on average, mostly too small, which passes our bar of 25%. LAK's and HSE06's were 12% off. In amorphous InGaZnO₄, ZnGa₂O₄ and ZnAl₂O₄, seven separations of O 1s from a metal's line, less the same in that metal's own oxide, were 92% (0.23 eV) off in r²SCAN, which misses that bar, though the sources themselves scatter by 0.1 to 0.3 eV. The shifts of metal–metal bonds in GaSe and InSe had the right sign and were 33% too small, but are too few for a test. No shift at a vacancy or a hydride was checked. The methods share their atoms, so they can agree on a difference that is only the sample's scatter."], "members": [{"member": "In:Ga:Zn = 3:1:1, cooled at 10 K/ps", "note": "Over 16 values, with a standard error of about 0.06.", "r²SCAN": 0.32, "LAK": 0.32, "HSE06": 0.33}, {"member": "In:Ga:Zn = 3:2:1, cooled at 10 K/ps", "note": "Over 16 values, with a standard error of about 0.04.", "r²SCAN": 0.21, "LAK": 0.22, "HSE06": 0.21}], "agreement": {"margin": 0.08, "all methods": {"on_each_member's_sign": {"agree": 2, "disagree": 0}, "on_each_pair's_order": {"agree": 1, "disagree": 0}}, "LAK against r²SCAN": {"on_each_member's_sign": {"agree": 2, "disagree": 0}, "on_each_pair's_order": {"agree": 1, "disagree": 0}, "mean_difference": 0.005, "mean_absolute_difference_as_percent_of_the_mean_size": 1.9, "mean_absolute_difference_in_changes_between_members_as_percent_of_their_mean_size": 9.1}, "HSE06 against r²SCAN": {"on_each_member's_sign": {"agree": 2, "disagree": 0}, "on_each_pair's_order": {"agree": 1, "disagree": 0}, "mean_difference": 0.005, "mean_absolute_difference_as_percent_of_the_mean_size": 1.9, "mean_absolute_difference_in_changes_between_members_as_percent_of_their_mean_size": 9.1}}}, {"quantity": "the mean over a film of the binding energy of O 1s less Ga 2p's, less the same in crystalline β-Ga₂O₃, in eV", "methods_and_checks": ["Plane-wave PAW DFT in VASP 6.6.1, with the potentials In_d, Ga_d_GW, Zn, O and H, at 450 eV, in a periodic amorphous cell of about 72 metal atoms, made self-consistent at the one k-point (¼, ¼, ¼). Each run begins with a rough one in PBEsol, which in a charged cell gives a BRMIX warning, as it starts from neutral atoms. Every run is a single point at a structure that r²SCAN relaxed in our DFT code, in a cell that a learned potential had quenched. r²SCAN and LAK are meta-GGAs, and HSE06 is a screened hybrid. A shift is a core electron's binding energy, as XPS sees it, less its element's mean in the perfect cell. An initial-state shift has no hole, and is that of the depth of r²SCAN's 1s level, for the metals too. A shift with the hole comes from the cost in total energy of taking an electron from one atom's O 1s, In 3d, Ga 2p or Zn 2p shell and out of the cell, while the valence electrons relax, without spin, and the atoms and the other core electrons are held. That cost less the 1s level's depth is set against its mean over eight O, or two atoms of that metal, drawn at random from the perfect cell, and the difference is added to the initial-state shift. So a cell's drawn atoms of one element have the same mean shift in every method, and the methods' agreement on the metals is partly by construction. The crystals were relaxed in r²SCAN in VASP, and then run likewise. In, Ga and Zn count as bonded to O within 2.65, 2.35 and 2.5 Å, and to H within 2.45, 2.2 and 2.25, and H to O within 1.3. An initial-state shift can have the wrong sign beside a defect: in our first 450 or so defects, r²SCAN's hole added 0.4 to 1.0 eV at a hydroxyl, and took 0.3 to 1.0 eV from a metal with trapped electrons, 0.2 ± 0.1 from a hydride's metal and 0.1 ± 0.2 from an O beside a vacancy. Beside a charged defect that was alone, with no free carriers, the shifts would be roughly 0.2 eV higher for each positive charge and lower for each negative one, which can be 100% of them, and that isn't added. The few drawn atoms leave the zero of the shifts with a hole unsure by about 0.04 eV, or 8% of a shift of 0.5 eV. In five defects' cells, a cutoff of 600 eV or four k-points moved r²SCAN's shifts by at most 0.01 eV, or 2% of their mean size. Between gases, such shifts were within about 5% of those of PySCF with all electrons, though each metal had only two or three gases. No larger cell was tried, and no second code has repeated a film. Against hydroxyls' measured O 1s shifts in eight crystalline hydroxides and oxyhydroxides, r²SCAN's were 14% (0.16 eV) off on average, mostly too small, which passes our bar of 25%. LAK's and HSE06's were 12% off. In amorphous InGaZnO₄, ZnGa₂O₄ and ZnAl₂O₄, seven separations of O 1s from a metal's line, less the same in that metal's own oxide, were 92% (0.23 eV) off in r²SCAN, which misses that bar, though the sources themselves scatter by 0.1 to 0.3 eV. The shifts of metal–metal bonds in GaSe and InSe had the right sign and were 33% too small, but are too few for a test. No shift at a vacancy or a hydride was checked. The methods share their atoms, so they can agree on a difference that is only the sample's scatter."], "members": [{"member": "In:Ga:Zn = 3:1:1, cooled at 10 K/ps", "note": "Over 8 values, with a standard error of about 0.01.", "r²SCAN": -0.41, "LAK": -0.39, "HSE06": -0.4}, {"member": "In:Ga:Zn = 3:2:1, cooled at 10 K/ps", "note": "Over 8 values, with a standard error of about 0.02.", "r²SCAN": -0.36, "LAK": -0.34, "HSE06": -0.36}], "agreement": {"margin": 0.03, "all methods": {"on_each_member's_sign": {"agree": 2, "disagree": 0}, "on_each_pair's_order": {"agree": 1, "disagree": 0}}, "LAK against r²SCAN": {"on_each_member's_sign": {"agree": 2, "disagree": 0}, "on_each_pair's_order": {"agree": 1, "disagree": 0}, "mean_difference": 0.02, "mean_absolute_difference_as_percent_of_the_mean_size": 5.2, "mean_absolute_difference_in_changes_between_members_as_percent_of_their_mean_size": 0.0}, "HSE06 against r²SCAN": {"on_each_member's_sign": {"agree": 2, "disagree": 0}, "on_each_pair's_order": {"agree": 1, "disagree": 0}, "mean_difference": 0.005, "mean_absolute_difference_as_percent_of_the_mean_size": 1.3, "mean_absolute_difference_in_changes_between_members_as_percent_of_their_mean_size": 20.0}}}, {"quantity": "the mean over a film of the binding energy of O 1s less In 3d's, less the same in crystalline In₂O₃, in eV", "methods_and_checks": ["Plane-wave PAW DFT in VASP 6.6.1, with the potentials In_d, Ga_d_GW, Zn, O and H, at 450 eV, in a periodic amorphous cell of about 72 metal atoms, made self-consistent at the one k-point (¼, ¼, ¼). Each run begins with a rough one in PBEsol, which in a charged cell gives a BRMIX warning, as it starts from neutral atoms. Every run is a single point at a structure that r²SCAN relaxed in our DFT code, in a cell that a learned potential had quenched. r²SCAN and LAK are meta-GGAs, and HSE06 is a screened hybrid. A shift is a core electron's binding energy, as XPS sees it, less its element's mean in the perfect cell. An initial-state shift has no hole, and is that of the depth of r²SCAN's 1s level, for the metals too. A shift with the hole comes from the cost in total energy of taking an electron from one atom's O 1s, In 3d, Ga 2p or Zn 2p shell and out of the cell, while the valence electrons relax, without spin, and the atoms and the other core electrons are held. That cost less the 1s level's depth is set against its mean over eight O, or two atoms of that metal, drawn at random from the perfect cell, and the difference is added to the initial-state shift. So a cell's drawn atoms of one element have the same mean shift in every method, and the methods' agreement on the metals is partly by construction. The crystals were relaxed in r²SCAN in VASP, and then run likewise. In, Ga and Zn count as bonded to O within 2.65, 2.35 and 2.5 Å, and to H within 2.45, 2.2 and 2.25, and H to O within 1.3. An initial-state shift can have the wrong sign beside a defect: in our first 450 or so defects, r²SCAN's hole added 0.4 to 1.0 eV at a hydroxyl, and took 0.3 to 1.0 eV from a metal with trapped electrons, 0.2 ± 0.1 from a hydride's metal and 0.1 ± 0.2 from an O beside a vacancy. Beside a charged defect that was alone, with no free carriers, the shifts would be roughly 0.2 eV higher for each positive charge and lower for each negative one, which can be 100% of them, and that isn't added. The few drawn atoms leave the zero of the shifts with a hole unsure by about 0.04 eV, or 8% of a shift of 0.5 eV. In five defects' cells, a cutoff of 600 eV or four k-points moved r²SCAN's shifts by at most 0.01 eV, or 2% of their mean size. Between gases, such shifts were within about 5% of those of PySCF with all electrons, though each metal had only two or three gases. No larger cell was tried, and no second code has repeated a film. Against hydroxyls' measured O 1s shifts in eight crystalline hydroxides and oxyhydroxides, r²SCAN's were 14% (0.16 eV) off on average, mostly too small, which passes our bar of 25%. LAK's and HSE06's were 12% off. In amorphous InGaZnO₄, ZnGa₂O₄ and ZnAl₂O₄, seven separations of O 1s from a metal's line, less the same in that metal's own oxide, were 92% (0.23 eV) off in r²SCAN, which misses that bar, though the sources themselves scatter by 0.1 to 0.3 eV. The shifts of metal–metal bonds in GaSe and InSe had the right sign and were 33% too small, but are too few for a test. No shift at a vacancy or a hydride was checked. The methods share their atoms, so they can agree on a difference that is only the sample's scatter."], "members": [{"member": "In:Ga:Zn = 3:1:1, cooled at 10 K/ps", "note": "Over 8 values, with a standard error of about 0.02.", "r²SCAN": 0.0, "LAK": 0.0, "HSE06": -0.02}, {"member": "In:Ga:Zn = 3:2:1, cooled at 10 K/ps", "note": "Over 8 values, with a standard error of about 0.02.", "r²SCAN": 0.09, "LAK": 0.09, "HSE06": 0.06}], "agreement": {"margin": 0.03, "all methods": {"on_each_member's_sign": {"agree": 1, "disagree": 0, "too_close_to_tell": 1}, "on_each_pair's_order": {"agree": 1, "disagree": 0}}, "LAK against r²SCAN": {"on_each_member's_sign": {"agree": 1, "disagree": 0, "too_close_to_tell": 1}, "on_each_pair's_order": {"agree": 1, "disagree": 0}, "mean_difference": 0.0, "mean_absolute_difference_as_percent_of_the_mean_size": 0.0, "mean_absolute_difference_in_changes_between_members_as_percent_of_their_mean_size": 0.0}, "HSE06 against r²SCAN": {"on_each_member's_sign": {"agree": 1, "disagree": 0, "too_close_to_tell": 1}, "on_each_pair's_order": {"agree": 1, "disagree": 0}, "mean_difference": -0.025, "mean_absolute_difference_as_percent_of_the_mean_size": 55.6, "mean_absolute_difference_in_changes_between_members_as_percent_of_their_mean_size": 11.1}}}, {"quantity": "the mean over a film of the binding energy of O 1s less Zn 2p's, less the same in crystalline ZnO, in eV", "methods_and_checks": ["Plane-wave PAW DFT in VASP 6.6.1, with the potentials In_d, Ga_d_GW, Zn, O and H, at 450 eV, in a periodic amorphous cell of about 72 metal atoms, made self-consistent at the one k-point (¼, ¼, ¼). Each run begins with a rough one in PBEsol, which in a charged cell gives a BRMIX warning, as it starts from neutral atoms. Every run is a single point at a structure that r²SCAN relaxed in our DFT code, in a cell that a learned potential had quenched. r²SCAN and LAK are meta-GGAs, and HSE06 is a screened hybrid. A shift is a core electron's binding energy, as XPS sees it, less its element's mean in the perfect cell. An initial-state shift has no hole, and is that of the depth of r²SCAN's 1s level, for the metals too. A shift with the hole comes from the cost in total energy of taking an electron from one atom's O 1s, In 3d, Ga 2p or Zn 2p shell and out of the cell, while the valence electrons relax, without spin, and the atoms and the other core electrons are held. That cost less the 1s level's depth is set against its mean over eight O, or two atoms of that metal, drawn at random from the perfect cell, and the difference is added to the initial-state shift. So a cell's drawn atoms of one element have the same mean shift in every method, and the methods' agreement on the metals is partly by construction. The crystals were relaxed in r²SCAN in VASP, and then run likewise. In, Ga and Zn count as bonded to O within 2.65, 2.35 and 2.5 Å, and to H within 2.45, 2.2 and 2.25, and H to O within 1.3. An initial-state shift can have the wrong sign beside a defect: in our first 450 or so defects, r²SCAN's hole added 0.4 to 1.0 eV at a hydroxyl, and took 0.3 to 1.0 eV from a metal with trapped electrons, 0.2 ± 0.1 from a hydride's metal and 0.1 ± 0.2 from an O beside a vacancy. Beside a charged defect that was alone, with no free carriers, the shifts would be roughly 0.2 eV higher for each positive charge and lower for each negative one, which can be 100% of them, and that isn't added. The few drawn atoms leave the zero of the shifts with a hole unsure by about 0.04 eV, or 8% of a shift of 0.5 eV. In five defects' cells, a cutoff of 600 eV or four k-points moved r²SCAN's shifts by at most 0.01 eV, or 2% of their mean size. Between gases, such shifts were within about 5% of those of PySCF with all electrons, though each metal had only two or three gases. No larger cell was tried, and no second code has repeated a film. Against hydroxyls' measured O 1s shifts in eight crystalline hydroxides and oxyhydroxides, r²SCAN's were 14% (0.16 eV) off on average, mostly too small, which passes our bar of 25%. LAK's and HSE06's were 12% off. In amorphous InGaZnO₄, ZnGa₂O₄ and ZnAl₂O₄, seven separations of O 1s from a metal's line, less the same in that metal's own oxide, were 92% (0.23 eV) off in r²SCAN, which misses that bar, though the sources themselves scatter by 0.1 to 0.3 eV. The shifts of metal–metal bonds in GaSe and InSe had the right sign and were 33% too small, but are too few for a test. No shift at a vacancy or a hydride was checked. The methods share their atoms, so they can agree on a difference that is only the sample's scatter."], "members": [{"member": "In:Ga:Zn = 3:1:1, cooled at 10 K/ps", "note": "Over 8 values, with a standard error of about 0.03.", "r²SCAN": -0.44, "LAK": -0.42, "HSE06": -0.4}, {"member": "In:Ga:Zn = 3:2:1, cooled at 10 K/ps", "note": "Over 8 values, with a standard error of about 0.02.", "r²SCAN": -0.34, "LAK": -0.33, "HSE06": -0.3}], "agreement": {"margin": 0.04, "all methods": {"on_each_member's_sign": {"agree": 2, "disagree": 0}, "on_each_pair's_order": {"agree": 1, "disagree": 0}}, "LAK against r²SCAN": {"on_each_member's_sign": {"agree": 2, "disagree": 0}, "on_each_pair's_order": {"agree": 1, "disagree": 0}, "mean_difference": 0.015, "mean_absolute_difference_as_percent_of_the_mean_size": 3.8, "mean_absolute_difference_in_changes_between_members_as_percent_of_their_mean_size": 10.0}, "HSE06 against r²SCAN": {"on_each_member's_sign": {"agree": 2, "disagree": 0}, "on_each_pair's_order": {"agree": 1, "disagree": 0}, "mean_difference": 0.04, "mean_absolute_difference_as_percent_of_the_mean_size": 10.3, "mean_absolute_difference_in_changes_between_members_as_percent_of_their_mean_size": 0.0}}}]}